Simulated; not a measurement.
{"formula": "HfCu4In", "space_group": "F-43m", "property": "optical response and colour of a metal", "method": {"name": "r²SCAN", "program": "dft", "known_error": "In our tests on 21 metals, its reflectance near 633 nm missed the measured one by 4 percentage points in the median, but by 19 to 28 in copper, TiN and AuAl₂, and in an earlier test by 38 in VN."}, "notes": ["The spectrum is that of independent particles, without local fields or spin–orbit coupling. The free electrons' damping isn't calculated, but taken as 0.1 eV. The transitions between bands are smeared by 0.1 eV, and their lifetimes, which would smooth peaks and dips, are left out.", "A reflectance is a flat surface's at normal incidence, and the colour is that of its mirror reflection in daylight. They and ε are means over polarisations. The film is free-standing and has that mean ε, and the sunlight is AM1.5G. The sphere is far smaller than the wavelength, and a value for a range is a mean over photon energy.", "r²SCAN puts the filled d bands of Cu too high, so any transitions from them begin too low, in a true metal by some tenths of an eV.", "The lowest plasmon is taken as the first energy at which ε₁ rises through zero with an ε₂ under 2, or under 5 if that zero is sharp. The strongest peak of energy loss can lie far higher. Over 8 eV ε₁ often grazes zero, so the plasmon can be many eV wide, and another zero could have counted. Its energy hasn't been tested against measurement."], "structure": {"cell": {"a": 7.013}, "sites": [["Hf", "4a", 0, 0, 0], ["Cu", "16e", 0.6254, 0.6254, 0.6254], ["In", "4c", 0.25, 0.25, 0.25]], "relaxed_in": "r²SCAN", "starting_structure": "a calculated one from the Alexandria database"}, "values": {"unscreened_plasma_energy_of_free_electrons_eV": 3.92, "lowest_plasmon_eV": 13.29, "interband_onset_eV": null, "reflectance_percent": {"450 nm": 62, "550 nm": 72, "633 nm": 72, "650 nm": 71}, "permittivity_at_633_nm": {"ε1": -17, "ε2": 40}, "interband_ε2": {"0.5 eV": 8.9, "0.75 eV": 5.5, "1 eV": 14, "1.25 eV": 71, "1.5 eV": 68, "2 eV": 36, "3 eV": 11, "5 eV": 8.1}, "plasmonic_quality_−ε1/ε2_at_633_nm": 0.43, "colour_CIELAB": {"L*": 87, "a*": -1, "b*": 8, "C*": 8}, "sunlight_absorbed_by_an_opaque_piece_percent": 35, "daylight_through_a_10_nm_film_percent": 16, "absorption_of_a_small_sphere_in_water_um2_per_um3": {"400 to 700 nm": 14, "700 to 1350 nm": 1.9}, "mean_interband_ε2_from_800_to_2500_nm": 33}, "ground_state": {"method": "r²SCAN", "program": "dft", "energy_above_hull_meV_per_atom": 18, "magnetic_order": "none"}, "notes_on_the_results": {"notes": ["The mean ε₁ first rises through zero at 0.63 eV, but with an ε₂ of 11 that is too damped to count as a plasmon. The lowest zero that is sharp, or has little loss, is the plasmon at 13.29 eV.", "Up to 8 eV, the mean ε₂ of the transitions between bands has local peaks of 76 at 1.4 eV and 12 at 5.3 eV. It is already over 1 at 0.3 eV, the lowest energy that is looked at, so no onset is given. A clear window, in which it stays under 1 just above the plasmon, is looked for only where the plasmon lies under 5 eV.", "Between 0.5 and 5 eV, a small sphere of it in water absorbs with its most prominent peak at 4.96 eV, where its cross-section for each volume is 60 μm² per μm³ and ε is −1.2 + 8.1i. The sphere's plasmon needs ε₁ near −3.5 and a small ε₂."]}, "run_times": {"this_property": ["r²SCAN single point with independent-particle optics (6 atoms, 9×9×9 k-mesh, 92 bands, k·p interpolation between the k-points): 31 s on 4 vCPUs (AMD EPYC)."]}}